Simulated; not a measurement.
{"material": "amorphous Sb₂₇Si₁₂Se₆₁", "family": "selector and phase-change alloys", "design": {"base": "Se", "second": "Sb", "second_percent": 27, "third": "Si", "third_percent": 12, "fourth": null, "fourth_percent": 0}, "nominal_atomic_percent": {"Sb": 27.0, "Se": 61.0, "Si": 12.0}, "method": "One cell of this glass, which learned potentials quenched from the melt and DFT then relaxed. One cell's values scatter about the glass's. The melts were cooled under a load, which was chosen to bring six trial glasses near their measured densities. So fast a quench leaves more disorder than a real glass has, and the composition may really crystallise or unmix. VASP then calculated the cells in r²SCAN+rVV10 at one k-point, without spin. A cell counts as relaxed if no force is over 0.15 eV/Å. A learned potential proposes how the ions follow a strain or a field, and directions in which it slides are pinned. That can leave one cell's modulus a fifth too high. The moduli are Voigt's averages, an upper bound. Neighbours are counted within 0.4 Å of the sum of their covalent radii but not across four-membered rings, and their means are over the atoms. The mean bond length averages each kind of bond's median. The formation energy is from the elements' crystals and molecules, whose runs had their own cutoff and k-meshes, with no correction. The electrons' responses are plain r²SCAN's. The spectrum is of independent electrons on a finer mesh, with the empty bands raised by HSE06's shift. Tauc's line is fitted where α is 100,000 to 400,000 per cm. The index is at 1550 nm, from that spectrum alone. The index leaves out the defects' absorption, below the Tauc gap or under 0.25 eV in r²SCAN. A nearly gapless cell's index can be a fifth from the others'.", "check_against_measurements": {"summary": "Against measurements on chalcogenide films and glasses, this method's mean error, and its root-mean-square error in a change, were: density 3% low and 4% (32 cases, and 1 with no value); Young's modulus 14% low and 20% (32 cases); index 7% high and 11% (18 cases); dielectric constant κ 4% high and 24% (8 cases, and 2 with no value); Tauc gap 22% low and 29% (27 cases). Over amorphous materials of all sorts, they were 1% high and 2% for 50 bond lengths, and 1% high and 13% for 53 coordination numbers. Between like materials the Tauc gap did no better than predicting no change. There were too few cases to judge dielectric constant κ. No formation energy or thermal conductivity was compared.", "properties": {"density": {"bar": "met", "least_change_taken_as_resolved": "10%"}, "Young's modulus": {"bar": "missed, with an error in a change of 20%, against a bar of 13% and 44% for predicting no change", "least_change_taken_as_resolved": "22%"}, "refractive index": {"bar": "missed, with an error in a change of 11%, against a bar of 3.5% and 22% for predicting no change", "least_change_taken_as_resolved": "13%"}, "mean bond length": {"bar": "missed, with an error in a change of 2.7% among films, against a bar of 2% and 22% for predicting no change", "least_change_taken_as_resolved": "4%"}, "mean coordination number": {"bar": "missed, with an error in a change of 13% (15% among films), against a bar of 10% and 69% for predicting no change", "least_change_taken_as_resolved": "17%"}}, "failed": {"Tauc gap, between like materials": "an error in a change of 29%, against a bar of 9% and 24% for predicting no change"}}, "atoms_in_the_cell": {"Sb": 28, "Se": 62, "Si": 12}, "density_g_per_cm3": 4.673, "youngs_modulus_gpa": 16.941, "mean_coordination": 2.588, "mean_bond_length_angstrom": 2.523, "formation_energy_ev_per_atom": -0.273, "bulk_modulus_gpa": 14.753, "shear_modulus_gpa": 6.473, "failures": [], "structure_from_the_learned_potential": {"cubic_cell_side_angstrom": 14.541, "positions_angstrom": {"Sb": [[7.969, 7.545, 6.144], [0.864, 4.18, 9.102], [4.181, 6.517, 6.984], [6.999, 9.593, 3.531], [4.151, 3.309, 9.105], [12.626, 5.962, 10.481], [8.972, 3.375, 13.075], [11.414, 8.609, 8.523], [2.263, 13.67, 7.799], [4.436, 12.453, 10.97], [3.03, 9.054, 10.307], [12.619, 1.617, 7.817], [11.729, 5.099, 1.942], [12.551, 12.341, 12.208], [1.897, 3.758, 12.93], [1.783, 11.134, 13.764], [13.372, 10.247, 5.677], [10.354, 12.857, 7.165], [13.306, 0.256, 4.126], [3.391, 6.312, 1.511], [0.249, 12.015, 10.264], [3.222, 10.165, 2.655], [5.878, 4.496, 13.078], [5.622, 12.661, 0.728], [6.691, 5.773, 10.535], [8.307, 9.06, 9.817], [7.856, 3.914, 6.281], [12.699, 3.607, 12.194]], "Se": [[12.907, 13.537, 7.088], [10.602, 2.446, 11.235], [1.697, 9.022, 0.829], [14.072, 12.47, 2.126], [0.656, 6.148, 10.876], [13.694, 9.755, 8.232], [10.939, 13.071, 0.723], [4.729, 2.498, 5.731], [9.28, 9.126, 14.413], [7.582, 0.345, 10.55], [6.602, 5.756, 4.845], [9.283, 5.697, 7.504], [6.857, 8.722, 11.977], [3.394, 13.542, 5.438], [3.576, 5.873, 13.362], [8.407, 11.795, 3.225], [3.638, 11.044, 8.827], [9.82, 6.673, 2.751], [12.39, 6.932, 0.199], [5.245, 14.387, 13.343], [9.224, 3.334, 4.068], [9.967, 1.724, 7.387], [12.73, 2.659, 5.302], [7.4, 11.455, 9.115], [5.967, 8.41, 7.591], [7.137, 14.217, 5.961], [7.09, 6.181, 0.188], [5.407, 9.329, 1.475], [1.833, 1.682, 3.592], [10.698, 13.191, 9.718], [14.113, 7.852, 4.894], [10.691, 9.619, 10.802], [5.789, 14.422, 2.671], [10.615, 3.245, 0.557], [4.571, 0.129, 8.634], [13.047, 4.8, 8.158], [4.503, 4.099, 2.407], [1.41, 10.85, 5.582], [13.245, 1.522, 1.817], [3.74, 2.487, 11.547], [6.746, 3.368, 9.398], [2.101, 13.526, 11.482], [13.081, 10.283, 13.827], [1.23, 1.544, 7.229], [4.006, 5.862, 9.74], [1.099, 5.051, 1.719], [14.401, 2.3, 10.722], [2.472, 1.899, 0.158], [10.68, 14.442, 4.083], [1.747, 4.76, 5.898], [3.371, 7.811, 4.432], [0.698, 9.649, 11.301], [13.908, 14.308, 13.316], [3.066, 12.624, 1.17], [8.559, 0.982, 14.305], [11.491, 9.805, 2.638], [4.106, 10.426, 12.7], [5.361, 11.123, 4.873], [1.982, 7.791, 7.773], [9.455, 6.07, 11.858], [8.397, 12.21, 12.673], [10.26, 10.236, 6.75]], "Si": [[6.632, 12.9, 4.118], [8.286, 7.403, 13.245], [10.514, 1.89, 5.167], [1.603, 8.575, 5.622], [4.979, 0.323, 6.371], [2.452, 3.222, 1.996], [10.757, 8.101, 1.26], [12.318, 11.299, 1.153], [7.475, 14.333, 12.769], [12.993, 14.09, 0.8], [2.399, 2.702, 5.574], [8.573, 12.826, 10.489]]}}, "structure_relaxed_by_dft": {"cubic_cell_side_angstrom": 14.536, "positions_angstrom": {"Sb": [[7.723, 7.707, 5.919], [0.734, 3.945, 8.879], [4.136, 6.618, 6.787], [7.383, 9.682, 3.161], [3.63, 3.363, 8.86], [12.738, 5.798, 11.254], [8.821, 3.782, 13.164], [11.494, 8.589, 8.456], [2.327, 13.56, 7.605], [4.453, 12.339, 10.92], [2.919, 8.937, 10.595], [11.875, 2.295, 9.008], [11.812, 5.097, 2.086], [12.598, 12.497, 12.359], [1.735, 3.702, 12.752], [1.75, 11.15, 13.875], [13.259, 10.39, 5.661], [10.492, 12.788, 7.079], [13.28, 0.442, 4.579], [3.517, 6.131, 1.397], [0.285, 12.019, 10.329], [3.343, 10.159, 2.737], [5.601, 4.355, 12.716], [5.594, 12.703, 0.642], [6.579, 5.632, 10.21], [8.328, 9.006, 9.826], [7.735, 4.065, 6.288], [12.858, 3.125, 12.606]], "Se": [[13.023, 13.261, 6.915], [10.777, 2.078, 11.429], [1.725, 9.061, 0.974], [14.014, 12.547, 2.334], [0.783, 5.86, 10.673], [13.715, 9.849, 8.213], [11.008, 13.253, 0.713], [4.843, 2.335, 5.588], [9.372, 9.062, 14.388], [7.701, 0.377, 10.487], [6.46, 5.823, 4.663], [9.05, 6.033, 7.408], [6.932, 8.731, 12.041], [3.564, 13.347, 5.325], [3.591, 5.954, 13.226], [8.533, 12.039, 2.864], [3.456, 10.824, 8.956], [9.886, 6.687, 2.777], [12.616, 6.996, 0.444], [5.296, 14.401, 13.218], [9.337, 3.512, 4.2], [9.648, 1.952, 7.555], [12.752, 2.786, 5.701], [7.414, 11.415, 9.171], [5.837, 8.533, 7.526], [7.28, 14.179, 5.87], [7.326, 5.844, 0.02], [5.471, 9.329, 1.394], [1.923, 1.546, 3.426], [10.789, 13.107, 9.66], [13.874, 7.862, 4.919], [10.709, 9.537, 10.778], [5.695, 14.393, 2.657], [10.731, 3.4, 0.384], [4.59, 0.028, 8.542], [11.826, 4.901, 8.999], [4.602, 3.849, 2.062], [1.32, 10.842, 5.431], [13.198, 1.689, 1.992], [3.738, 2.647, 11.391], [6.752, 3.338, 9.242], [2.174, 13.449, 11.564], [13.022, 10.374, 13.912], [1.241, 1.342, 6.957], [3.993, 5.87, 9.466], [1.193, 4.938, 1.641], [0.16, 2.14, 10.867], [2.316, 1.747, 14.482], [10.679, 0.128, 4.302], [1.913, 4.601, 5.829], [3.119, 7.807, 4.229], [0.545, 9.626, 11.397], [14.145, 14.25, 13.53], [3.043, 12.698, 1.114], [8.497, 1.167, 14.283], [11.403, 9.915, 2.677], [4.058, 10.339, 12.735], [5.792, 10.983, 4.798], [1.91, 7.771, 7.638], [9.582, 6.105, 11.75], [8.53, 12.309, 12.683], [10.22, 10.093, 6.72]], "Si": [[6.772, 12.912, 3.992], [8.382, 7.35, 13.192], [10.594, 2.115, 5.434], [1.395, 8.55, 5.534], [5.094, 0.187, 6.291], [2.484, 3.045, 1.792], [10.856, 8.131, 1.316], [12.305, 11.441, 1.247], [7.559, 14.422, 12.733], [13.075, 14.253, 1.014], [2.527, 2.529, 5.417], [8.654, 12.829, 10.461]]}}, "run_times": ["melt and quench on a learned NEP in LAMMPS, and an anneal on PET-MAD-S 1.6, 6 runs (98 to 102 atoms): 1,362 to 1,410 s each on 4 vCPUs (AMD EPYC).", "r²SCAN+rVV10 relaxation in VASP, 6 runs (98 to 102 atoms): 622 to 2,090 s each on 16 vCPUs (AMD EPYC, Intel Xeon).", "r²SCAN response to a field in VASP, 4 runs (98 to 102 atoms): 1,742 to 5,127 s each on 16 vCPUs (AMD EPYC, Intel Xeon).", "r²SCAN+rVV10 force constants in VASP, 4 runs (98 to 102 atoms): 689 to 1,058 s each on 16 vCPUs (AMD EPYC).", "r²SCAN+rVV10 elastic constants in VASP, 6 runs (98 to 102 atoms): 634 to 1,740 s each on 16 vCPUs (AMD EPYC, Intel Xeon).", "HSE06 levels in VASP, 4 runs (98 to 102 atoms): 146 to 321 s each on 16 vCPUs (AMD EPYC).", "r²SCAN optical spectrum in VASP, 4 runs (98 to 102 atoms): 624 to 1,029 s each on 16 vCPUs (AMD EPYC)."]}